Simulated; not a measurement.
{"formula": "NbRuTe", "space_group": "R-3m", "property": "band gap", "method": {"name": "HSE06, without phonons or spin–orbit coupling", "program": "dft", "known_error": "In our tests HSE06 closed several narrow gaps, of up to 0.3 eV, and an optical one of 0.75 eV. A zero can also be false where the real crystal has a lower symmetry."}, "notes": ["The calculation keeps the crystal's symmetry, so it could miss a gap that needs orbitals or charges to order, or atoms to pair."], "structure": {"cell": {"a": 4.429, "c": 24.269}, "sites": [["Ru", "6c", 0, 0, 0.1051], ["Nb", "6c", 0, 0, 0.2049], ["Te", "6c", 0, 0, 0.3963]], "relaxed_in": "r²SCAN+rVV10", "starting_structure": "a calculated one from the Alexandria database"}, "values": {"band_gap_eV": 0.0, "band_gap_with_spin_orbit_eV": null}, "ground_state": {"method": "r²SCAN+rVV10", "program": "dft", "energy_above_hull_meV_per_atom": 84, "band_gap_eV": 0.0, "band_gap_with_spin_orbit_eV": 0.0, "magnetic_order": "none"}, "notes_on_the_results": {"notes": ["HSE06 with spin–orbit coupling wasn't run, since so plain a metal would have no gap with it either."]}, "run_times": {"this_property": ["HSE06 single point with band energies (6 atoms, 108 k-points, bands at 5 k-points): 23 s on 16 vCPUs (AMD EPYC).", "HSE06 single point (6 atoms, 108 k-points): 10 s on 16 vCPUs (AMD EPYC).", "Together these used 8.8 vCPU-minutes."]}}